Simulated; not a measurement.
{"formula": "Tl2Pd2O7", "space_group": "Fd-3m", "property": "relaxed structure and formation energy", "method": {"name": "r²SCAN", "program": "our DFT code", "known_error": "On oxides and halides in our tests, it missed measured formation enthalpies by 0.07 eV per atom and volumes by 1% on average. Its competing phases and elements may have used any of our builds. Put on one zero, their energies agreed within 0.13 meV per atom in nine of ten, but about one magnetic run in fifty ended in another state."}, "notes": ["A learned potential took the relaxation's first steps, and DFT finished it. No distortion of lower symmetry was looked for, except any that an order of spins or orbitals brings, so the crystal may be unstable against one.", "The values with spin–orbit coupling rest on a further run, with no atom moved. All the others leave it out. In our tests on six compounds, our DFT code and VASP differed by 0.01 eV per atom on average in the coupling's effect on the formation energy.", "The hull is built from a list of measured and predicted phases of these elements, in the same method. Most of those were relaxed by a learned potential and then loosely by DFT, which in a few left the potential's cell as it was.", "In our tests the cohesive energies of 22 transition metals missed by 0.4 eV per atom on average, and a compound carries its elements' errors in proportion.", "Without spin–orbit coupling, which lowers free atoms of Tl, Pb, Bi and Po, the cohesive energy is too high.", "A label such as O1 counts that element's sites, in the structure's order.", "The formation energy is relative to hcp Tl, fcc Pd (ferromagnetic in r²SCAN, unlike the real metal; the moments lower that metal by about 10 meV per Pd atom) and O₂ molecules.", "Our list of phases has no other structure of this formula, so none was compared.", "In our tests on compounds of Rh, Ir, Pd, Pt or Au with oxygen or a halogen, the gap in r²SCAN was typically 30 to 50% narrower than HSE06's, which may itself be too wide.", "With spin–orbit coupling a gap in r²SCAN is usually too narrow, so it needn't be nearer the real one than the gap without."], "structure": {"origin_choice": 2, "cell": {"a": 10.136}, "sites": [["Tl", "16c", 0, 0, 0], ["Pd", "16d", 0.5, 0.5, 0.5], ["O", "8a", 0.125, 0.125, 0.125], ["O", "48f", 0.4157, 0.125, 0.125]], "relaxed_in": "r²SCAN", "before_relaxation": {"source": "a calculated one from the Alexandria database", "space_group": "Fd-3m", "origin_choice": 2, "cell": {"a": 10.292}, "sites": [["Tl", "16c", 0, 0, 0], ["Pd", "16d", 0.5, 0.5, 0.5], ["O", "8a", 0.125, 0.125, 0.125], ["O", "48f", 0.4151, 0.125, 0.125]]}}, "values": {"formation_energy_eV_per_atom": -0.725, "energy_above_hull_meV_per_atom": 0, "cohesive_energy_eV_per_atom": 3.66, "band_gap_eV": 1.54, "gap_is_direct": true, "least_direct_gap_eV": 1.54, "density_g_per_cm3": 9.36, "volume_Å3_per_atom": 11.83, "magnetic_order": "none", "formation_energy_with_spin_orbit_eV_per_atom": -0.708, "band_gap_with_spin_orbit_eV": 1.43, "least_direct_gap_with_spin_orbit_eV": 1.43, "dimensions_of_bonding": 3, "is_polar": false, "nearest_neighbours_Å": {"Pd–O": 1.99, "Tl–O": 2.19}, "neighbours": {"Tl": "8 O (2 at 2.19 and 6 at 2.46 Å)", "Pd": "6 O at 1.99 Å [PdO₆ octahedron, angles 82 to 98°]", "O1": "4 Tl at 2.19 Å", "O2": "2 Pd at 1.99 Å (129° apart) and 2 Tl at 2.46 Å"}, "shortest_distances_of_other_pairs_Å": {"Tl–Tl": 3.58, "Tl–Pd": 3.58, "Pd–Pd": 3.58}, "lowest_mixture_of_other_formulas": [{"formula": "TlPd3O6", "space_group": "Cmmm", "share_of_atoms": 0.606, "formation_energy_eV_per_atom": -0.643, "structure_is_from": "Alexandria"}, {"formula": "Tl2O3", "space_group": "Ia-3", "share_of_atoms": 0.303, "formation_energy_eV_per_atom": -0.783, "structure_is_from": "the Materials Project"}, {"formula": "O2", "space_group": "C2/m", "share_of_atoms": 0.091, "formation_energy_eV_per_atom": -0.028, "structure_is_from": "the Materials Project"}], "energy_above_that_mixture_meV_per_atom": -95}, "notes_on_the_results": {"notes": ["Through its 8 O, Tl shares edges with 6 Tl and 6 Pd. Through its 6 O, Pd shares edges with 6 Tl, and corners with 6 Pd (Pd–O–Pd 129°).", "The relaxed crystal is itself among the listed phases, one built by analogy with a form of Tl₂Pt₂O₇.", "No moments survive from a start with parallel spins.", "The band gap is direct, at Γ."]}, "run_times": {"relaxation_and_ground_state": ["The learned potential PET-MAD, first guess at the structure, which DFT may not use (22 atoms): 15 s on 4 vCPUs (AMD EPYC).", "Our DFT code, r²SCAN single point, 3 runs (22 atoms): from 9 s (3×3×3 k-mesh) to 20 s (4×4×4 k-mesh, spin-polarised) on 4 vCPUs (Intel Xeon), summing to 46 s.", "Our DFT code, r²SCAN relaxation (22 atoms, 4×4×4 k-mesh, 5 steps): 18 s on 4 vCPUs (Intel Xeon).", "Our DFT code, r²SCAN single point with band energies, 2 runs (22 atoms, 4×4×4 k-mesh): 14 s (bands at 2 k-points) and 16 s (bands at 20 k-points) on 4 vCPUs (Intel Xeon).", "Our DFT code, r²SCAN+SOC single point with band energies, 2 runs (22 atoms, 3×3×3 k-mesh): 8 s (bands at 7 k-points) and 13 s (with a search for the band edges over many further k-points) on 16 vCPUs (Intel Xeon).", "Together these used 13 vCPU-minutes."]}}